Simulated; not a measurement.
{"property": "hyperfine couplings of a paramagnetic defect, as ESR and ENDOR would see them", "host": "rock-salt MgO", "formula": "MgO", "defect": "F on a site of O next to a vacancy of Mg", "symbol": "F_O–v_Mg", "charge": 2, "spin_S": "3/2", "method": "Every coupling is calculated by DFT, and not measured, in the plane-wave PAW program VASP 6.6.1 (a patched build), with the tensors as in Szász, Hornos, Marsman and Gali (Phys. Rev. B 88, 075202). Each is under its method's name: the screened hybrid HSE06; DD-PBE0, an unscreened hybrid with a share of 1/ε∞ = 0.333 of exact exchange (with ε∞ from r²SCAN in our DFT code); the meta-GGA r²SCAN; or the GGA PBEsol. With less exact exchange a trapped carrier tends to spread further. The cell has 160 sites, on r²SCAN's lattice from our DFT code, with the Γ point alone, a cutoff of 405 eV and the PAW files F, Mg_pv and O. The starting structure and the spin came from an earlier search over sites, shapes and spins, in r²SCAN and HSE06 in our DFT code. HSE06 relaxed it at that spin, aiming at forces under 0.05 eV/Å. Each method was then made self-consistent at that one structure and spin, from HSE06's orbitals. The contact term includes VASP's perturbative term for the core's polarisation at F and O, which VASP finds with a GGA's potential in every method. It leaves out the frozen core's polarisation at Mg. No zero-field splitting is given, since this method can't give one for spins on heavier atoms or on separate anions. The calculation is scalar-relativistic, with no spin–orbit coupling, and so has no g shift and no orbital term. It has no vibrations either. Nuclear spins, moments and abundances are from EasySpin's table, after Stone (IAEA INDC(NDS)-0658 and 0650).", "lab_check": "For nuclei other than transition-metal guests' own, the method passed its check against 73 measured couplings of 45 centres: HSE06's median error in a coupling's size was 7%, with 65 within 30%. DD-PBE0's was 7%, r²SCAN's 10% and PBEsol's 19%. HSE06's median error in 16 measured quadrupole couplings' sizes was 8%, and 58 of 71 centres had the point group of their source's model. Signs weren't checked, and many of the measured values were read from abstracts or from others' tables. Another 8 measured centres have no finished calculation.", "known_error": "In tests in HSE06 on a few centres, the largest coupling of the atom with the most spin changed by up to 7% in a cell twice as large (5 centres, in SiC, AlN, Si₃N₄ and HfO₂), by up to 3% with a higher cutoff and finer grids (9 centres), and by under 1% when relaxed further (10). In the first two of those tests, weaker couplings changed by up to 11% and 6%. All of those were at the Γ point. For five more centres in smaller cells of InGaZnO₄, In₂O₃ and ZnO, three of them at a mean-value point, the higher cutoff and finer grids changed none by over 4%. In narrower gaps the spin reaches further, and the errors are larger: for Se⁺ in Si, in PBEsol, 512 sites on a mesh changed the nearest Si's coupling by about 20%, and a weaker one by over a factor of two. Each PAW file was tested on a few small radicals or free ions, against all-electron X2C in PySCF in the same functional, with the coupling's operator by our own code. Each isotope below has VASP's error in a for the worst test with s-like spin, and for the worst with pure p or d spin, whose a comes from polarisation alone, where there was such a test. Those errors are percentages of the all-electron HSE06 value, and a positive one lies on the side away from zero. With p or d spin, much of r²SCAN's and PBEsol's difference from HSE06 in a is this error in the core's treatment, so b and the atoms' spins compare the functionals more fairly. The field gradients weren't tested in that way. Quadrupole couplings of B, Zn, Ga, Ge and In may be somewhat off. Searching 61 defects again, with three times the random moves, found a lower state at 7 of their 183 stable charges (4%).", "definitions": "Couplings are for H = S·A·I, with the state's whole spin S, and include the sign of the isotope's magnetic moment. The isotropic part a is the contact term. The axial part b is half of the dipolar principal value of largest size, so an axial tensor has a + 2b along its axis and a − b across it. At g = 2, 28.0 MHz splits a line by 1 mT. Vzz is the electric field gradient's principal value of largest size, and η is |Vxx − Vyy|/|Vzz|. In the methods other than HSE06, b and Vzz are from the principal values whose axes lie nearest to HSE06's. An atom's spin is the net spin, in electrons, of all the space that is nearer to it than to any other atom, so a vacancy's is shared among its neighbours. The parts by angular momentum are those within its PAW sphere, which misses much of a diffuse orbital and can take in some of a neighbour's. Places are in Å from the defect's middle. They and the axes are in the Cartesian frame of the primitive cell below. A small v is a vacancy.", "notes": ["Another state, with Sz = 1/2, was relaxed too, and in HSE06 lies 0.06 eV above this one. That one has opposed spins, and so is a mixture of spin states, whose own energies usually lie further apart.", "DD-PBE0 gathers the spin more tightly, and has a force of 0.2 eV/Å at this structure. In a host that screens so weakly HSE06 can still spread a hole too far."], "structure_in_HSE06": {"in_words": "One F lies on a 6-fold site of O, with 5 Mg at 2.09 to 2.18 Å. A 6-fold site of Mg is empty, 2.22 Å from the F.", "atoms_as_element_x_y_z_spin": ["F 0.00 -1.11 0.00 0.00", "Mg 0.00 -3.20 0.00 0.00", "O 0.00 3.20 0.00 0.75", "O 2.09 1.11 0.00 0.77", "O -2.09 1.11 0.00 0.77", "Mg -2.16 -1.03 0.00 0.00", "Mg 2.16 -1.03 0.00 0.00", "Mg 0.00 -0.96 2.16 0.00", "O 0.00 1.11 2.17 0.17", "O 0.00 1.11 -2.18 0.17", "Mg 0.00 -0.96 -2.17 0.00", "O 0.00 -3.08 2.08 0.00", "O 0.00 -3.08 -2.09 0.00", "O -2.09 -3.09 0.00 0.00", "O 2.09 -3.09 0.00 0.00", "O -2.07 -0.98 2.06 0.00", "O 2.07 -0.98 -2.07 0.00", "O 2.07 -0.98 2.07 0.00", "O -2.07 -0.98 -2.07 0.00"]}, "spin_on_all_atoms_by_element": {"HSE06": {"F": 0.0, "Mg": -0.06, "O": 3.06}, "DD-PBE0": {"F": 0.0, "Mg": -0.05, "O": 3.05}, "r²SCAN": {"F": 0.0, "Mg": -0.07, "O": 3.07}, "PBEsol": {"F": 0.0, "Mg": -0.04, "O": 3.04}}, "isotopes": {"¹⁹F": {"I": "1/2", "γ/2π_MHz/T": 40.078, "natural_abundance_percent": 100.0, "tests_on_radicals": {"with s-like spin": {"all_electron_a_in_HSE06_MHz": 999, "VASP's_error_percent": {"HSE06": -1, "r²SCAN": 7, "PBEsol": 0}}, "with pure p spin": {"all_electron_a_in_HSE06_MHz": 153, "VASP's_error_percent": {"HSE06": 32, "r²SCAN": 205, "PBEsol": 59}}, "VASP's_error_in_b_in_HSE06_percent": 1}}, "¹⁷O": {"I": "5/2", "γ/2π_MHz/T": -5.774, "Q_barn": -0.0256, "natural_abundance_percent": 0.038, "tests_on_radicals": {"with s-like spin": {"all_electron_a_in_HSE06_MHz": -275, "VASP's_error_percent": {"HSE06": 3, "r²SCAN": 15, "PBEsol": 6}}, "with pure p spin": {"all_electron_a_in_HSE06_MHz": -58.8, "VASP's_error_percent": {"HSE06": 5, "r²SCAN": 69, "PBEsol": 19}}, "VASP's_error_in_b_in_HSE06_percent": 2}}, "²⁵Mg": {"I": "5/2", "γ/2π_MHz/T": -2.608, "Q_barn": 0.199, "natural_abundance_percent": 10.0, "tests_on_radicals": {"with s-like spin": {"all_electron_a_in_HSE06_MHz": -177, "VASP's_error_percent": {"HSE06": 0, "r²SCAN": -6, "PBEsol": 0}}, "VASP's_error_in_b_in_HSE06_percent": 1}}}, "about_the_shells": "No symmetry was imposed on the runs. The approximate point group has those of the crystal's operations that keep the nearby atoms within 0.07 Å (0.2 Å in a flexible network, if its bonds match), and the main spins and their couplings within 15%, in HSE06 or on a mesh if one was run. Spins and tensors are averaged over it, since the supercell and its k-point often have less symmetry than the defect. Where they split like nuclei by more than that, the group found is too low. A shell is the nuclei of one element that lie about as far from the defect's middle and whose principal values match within about 5% of the largest, by symmetry or by chance. Its values are their mean, and its place, neighbours and axis are those of one of them. Only the defect's own atoms, those with the most spin and the most strongly coupled are given, and none that lies nearly as close to the defect's image in the next cell. The values are for one frozen structure, whose spin can be gathered on fewer atoms than ESR finds. A real centre that hops or tunnels between like distortions shows their average, and one on another of the host's sites may differ.", "approximate_point_group": "C2v", "shells": [{"nucleus": "¹⁹F", "count": 1, "role": "the defect's own", "place_Å": "0.00 -1.11 0.00", "from_the_nearest_atom_with_the_most_spin_Å": 3.05, "neighbours": "5 Mg at 2.09 to 2.18 Å", "spin_on_each_atom": {"HSE06": 0.0, "DD-PBE0": 0.0, "r²SCAN": 0.0, "PBEsol": 0.0}, "spin_in_its_sphere_in_HSE06": {"p": 0.001}, "isotropic_a_MHz": {"HSE06": -5.07, "DD-PBE0": -4.55, "r²SCAN": -4.29, "PBEsol": -3.52}, "core's_part_of_a_in_HSE06_MHz": -0.69, "axial_b_MHz": {"HSE06": -1.3, "DD-PBE0": -1.42, "r²SCAN": -1.15, "PBEsol": -0.99}, "principal_values_in_HSE06_MHz": [-7.67, -4.31, -3.24], "axis_of_b_in_HSE06": "0.00 0.00 1.00"}, {"nucleus": "¹⁷O", "count": 2, "role": "the one with the most spin in HSE06", "place_Å": "2.09 1.11 0.00", "neighbours": "5 Mg at 2.14 to 2.25 Å", "spin_on_each_atom": {"HSE06": 0.77, "DD-PBE0": 0.835, "r²SCAN": 0.607, "PBEsol": 0.482}, "spin_in_its_sphere_in_HSE06": {"s": 0.011, "p": 0.615}, "isotropic_a_MHz": {"HSE06": -14.7, "DD-PBE0": -16.8, "r²SCAN": -24.9, "PBEsol": -7.49}, "core's_part_of_a_in_HSE06_MHz": 32.1, "axial_b_MHz": {"HSE06": -37.9, "DD-PBE0": -40.9, "r²SCAN": -29.7, "PBEsol": -21.5}, "principal_values_in_HSE06_MHz": [-90.5, 23.6, 22.7], "axis_of_b_in_HSE06": "1.00 -0.05 0.00", "quadrupole_coupling_eQVzz/h_MHz": {"HSE06": -14.4, "DD-PBE0": -15.6, "r²SCAN": -10.8, "PBEsol": -7.45}, "η_in_HSE06": 0.04}, {"nucleus": "¹⁷O", "count": 1, "place_Å": "0.00 3.20 0.00", "from_the_nearest_atom_with_the_most_spin_Å": 2.96, "neighbours": "5 Mg at 2.13 to 2.25 Å", "spin_on_each_atom": {"HSE06": 0.754, "DD-PBE0": 0.822, "r²SCAN": 0.62, "PBEsol": 0.509}, "spin_in_its_sphere_in_HSE06": {"s": 0.011, "p": 0.607}, "isotropic_a_MHz": {"HSE06": -15.1, "DD-PBE0": -17.1, "r²SCAN": -25.8, "PBEsol": -7.95}, "core's_part_of_a_in_HSE06_MHz": 31.7, "axial_b_MHz": {"HSE06": -36.8, "DD-PBE0": -40.1, "r²SCAN": -29.0, "PBEsol": -19.9}, "principal_values_in_HSE06_MHz": [-88.6, 22.9, 20.5], "axis_of_b_in_HSE06": "0.00 1.00 0.00", "quadrupole_coupling_eQVzz/h_MHz": {"HSE06": -13.9, "DD-PBE0": -15.3, "r²SCAN": -10.6, "PBEsol": -6.83}, "η_in_HSE06": 0.05}, {"nucleus": "¹⁷O", "count": 2, "place_Å": "0.00 1.11 -2.18", "from_the_nearest_atom_with_the_most_spin_Å": 3.01, "neighbours": "5 Mg at 2.06 to 2.08 Å", "spin_on_each_atom": {"HSE06": 0.17, "DD-PBE0": 0.125, "r²SCAN": 0.221, "PBEsol": 0.223}, "spin_in_its_sphere_in_HSE06": {"s": 0.004, "p": 0.149}, "isotropic_a_MHz": {"HSE06": -6.5, "DD-PBE0": -6.62, "r²SCAN": -9.8, "PBEsol": -4.18}, "core's_part_of_a_in_HSE06_MHz": 7.94, "axial_b_MHz": {"HSE06": -7.35, "DD-PBE0": -5.58, "r²SCAN": -8.44, "PBEsol": -7.45}, "principal_values_in_HSE06_MHz": [-21.2, 2.14, -0.46], "axis_of_b_in_HSE06": "0.00 0.20 0.98", "quadrupole_coupling_eQVzz/h_MHz": {"HSE06": -1.89, "DD-PBE0": -1.24, "r²SCAN": -2.3, "PBEsol": -1.84}, "η_in_HSE06": 0.16}, {"nucleus": "¹⁷O", "count": 4, "place_Å": "4.18 1.11 -2.07", "from_the_nearest_atom_with_the_most_spin_Å": 2.93, "neighbours": "6 Mg at 2.08 to 2.14 Å", "spin_on_each_atom": {"HSE06": 0.031, "DD-PBE0": 0.025, "r²SCAN": 0.039, "PBEsol": 0.041}, "spin_in_its_sphere_in_HSE06": {"s": 0.001, "p": 0.028}, "isotropic_a_MHz": {"HSE06": -0.75, "DD-PBE0": -0.89, "r²SCAN": -1.39, "PBEsol": -0.4}, "core's_part_of_a_in_HSE06_MHz": 1.48, "axial_b_MHz": {"HSE06": -1.85, "DD-PBE0": -1.57, "r²SCAN": -2.14, "PBEsol": -1.96}, "principal_values_in_HSE06_MHz": [-4.44, 1.1, 1.1], "axis_of_b_in_HSE06": "0.74 -0.01 -0.68", "quadrupole_coupling_eQVzz/h_MHz": {"HSE06": -0.73, "DD-PBE0": -0.67, "r²SCAN": -0.74, "PBEsol": -0.62}, "η_in_HSE06": 0.53}, {"nucleus": "¹⁷O", "count": 2, "place_Å": "0.00 5.30 2.07", "from_the_nearest_atom_with_the_most_spin_Å": 5.12, "neighbours": "6 Mg at 2.08 to 2.14 Å", "spin_on_each_atom": {"HSE06": 0.029, "DD-PBE0": 0.024, "r²SCAN": 0.039, "PBEsol": 0.044}, "spin_in_its_sphere_in_HSE06": {"s": 0.001, "p": 0.026}, "isotropic_a_MHz": {"HSE06": -0.68, "DD-PBE0": -0.81, "r²SCAN": -1.36, "PBEsol": -0.38}, "core's_part_of_a_in_HSE06_MHz": 1.41, "axial_b_MHz": {"HSE06": -1.77, "DD-PBE0": -1.54, "r²SCAN": -2.03, "PBEsol": -1.88}, "principal_values_in_HSE06_MHz": [-4.21, 1.11, 1.07], "axis_of_b_in_HSE06": "0.00 0.74 0.68", "quadrupole_coupling_eQVzz/h_MHz": {"HSE06": -0.76, "DD-PBE0": -0.73, "r²SCAN": -0.76, "PBEsol": -0.64}, "η_in_HSE06": 0.49}, {"nucleus": "¹⁷O", "count": 2, "place_Å": "-4.20 -0.96 0.00", "from_the_nearest_atom_with_the_most_spin_Å": 2.95, "neighbours": "6 Mg at 2.04 to 2.14 Å", "spin_on_each_atom": {"HSE06": 0.029, "DD-PBE0": 0.023, "r²SCAN": 0.039, "PBEsol": 0.043}, "spin_in_its_sphere_in_HSE06": {"s": 0.001, "p": 0.026}, "isotropic_a_MHz": {"HSE06": -0.58, "DD-PBE0": -0.7, "r²SCAN": -1.36, "PBEsol": -0.36}, "core's_part_of_a_in_HSE06_MHz": 1.43, "axial_b_MHz": {"HSE06": -1.79, "DD-PBE0": -1.48, "r²SCAN": -2.25, "PBEsol": -2.23}, "principal_values_in_HSE06_MHz": [-4.16, 1.22, 1.2], "axis_of_b_in_HSE06": "0.72 0.70 0.00", "quadrupole_coupling_eQVzz/h_MHz": {"HSE06": -0.71, "DD-PBE0": -0.65, "r²SCAN": -0.76, "PBEsol": -0.68}, "η_in_HSE06": 0.5}, {"nucleus": "²⁵Mg", "count": 2, "place_Å": "4.35 1.12 0.00", "from_the_nearest_atom_with_the_most_spin_Å": 2.25, "neighbours": "6 O at 2.00 to 2.25 Å", "spin_on_each_atom": {"HSE06": 0.006, "DD-PBE0": 0.008, "r²SCAN": 0.004, "PBEsol": 0.005}, "spin_in_its_sphere_in_HSE06": {"s": -0.002, "d": 0.002}, "isotropic_a_MHz": {"HSE06": 1.96, "DD-PBE0": 1.83, "r²SCAN": 1.5, "PBEsol": 0.94}, "axial_b_MHz": {"HSE06": -0.26, "DD-PBE0": -0.29, "r²SCAN": -0.2, "PBEsol": -0.15}, "principal_values_in_HSE06_MHz": [2.21, 2.21, 1.44], "axis_of_b_in_HSE06": "1.00 -0.02 0.00", "quadrupole_coupling_eQVzz/h_MHz": {"HSE06": 5.97, "DD-PBE0": 6.79, "r²SCAN": 4.19, "PBEsol": 2.61}, "η_in_HSE06": 0.2}], "agreement_between_methods": {"about": "Each is against HSE06. The overlap is 1 − Σ|s − s′|/Σ(|s| + |s′|) over all atoms, and is 1 where their spins are the same. The counts and the mean are over the shells above that have a principal value of 5 MHz or more in HSE06, and the mean is of the changes' sizes, in the principal value whose axis lies nearest to that of HSE06's largest.", "DD-PBE0": {"overlap_of_the_atoms'_spins": 0.93, "shells_with_the_same_sign_of_a": "4 of 4", "same_strongest_shell": true, "mean_change_in_the_largest_principal_value_percent": 10}, "r²SCAN": {"overlap_of_the_atoms'_spins": 0.85, "shells_with_the_same_sign_of_a": "4 of 4", "same_strongest_shell": true, "mean_change_in_the_largest_principal_value_percent": 13}, "PBEsol": {"overlap_of_the_atoms'_spins": 0.74, "shells_with_the_same_sign_of_a": "4 of 4", "same_strongest_shell": true, "mean_change_in_the_largest_principal_value_percent": 32}}, "host_crystal": {"space_group": "Fm-3m", "primitive_cell_Å": ["2.1019 -2.1019 0.0000", "-2.1019 0.0000 -2.1019", "2.1019 2.1019 0.0000"], "supercell_matrix": [[1, 4, 5], [-1, -2, 3], [3, -2, -1]], "nearest_image_Å": 12.6}, "run_times": ["a rough start in PBEsol or PBEsol+U, an HSE06 relaxation, and the couplings in HSE06 and then in the three other methods, in VASP (159 atoms): 3,912 s on 16 vCPUs (Intel Xeon).", "a rough start in PBEsol or PBEsol+U and an HSE06 relaxation of the other state, in VASP (159 atoms): 945 s on 16 vCPUs (Intel Xeon)."]}